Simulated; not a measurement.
{"molecule": "Ru(PF3)3", "what": "The cross section and rate for the ionisation of tris(trifluorophosphine)ruthenium by electrons, with its polarisability, in the gas", "formula": "F9P3Ru", "ligands": {"PF3": "trifluorophosphine"}, "about": "Each species is calculated as one molecule in vacuum, in its lowest form found. Molecules are chosen to fill series, and some have never been made.", "series": ["The ions of M(PF3)3, in the gas", "The ions of RuHₙ(PF3)3, in the gas", "The ions of Ru(CO)₃₋ₙ(PF3)ₙ, in the gas", "The ions of Ru(PF3)ₙ, in the gas"], "method": {"structure": "The lowest form found of the neutral, a singlet, from starts that the learned potential OrbMol-v2 proposed. It was relaxed in ωB97X-D3(BJ), in PySCF.", "cross_section": "The binary-encounter-Bethe (BEB) model of Kim and Rudd (Phys. Rev. A 50, 3954), a formula with no fitted constant, on the binding and kinetic energies of Hartree–Fock orbitals from PySCF 2.15.1. Those are in def2-TZVP. The level with the largest share (98%) of the orbital that ωB97X-D3(BJ)'s ion lacks is moved to ωB97M-V's vertical ionisation energy, as is any that lies above that, and the others keep Hartree–Fock's energies, which are often too deep. The rates depend strongly on those levels, so they're rougher than the peak. It's the total over all the ions that a collision gives, but leaves out excitation followed by autoionisation. Orbitals of like energies are listed together. Atoms beyond Ne have that basis uncontracted, and SBKJC core potentials, after Huo and Kim (Chem. Phys. Lett. 319, 576). Ionisation from those cores is left out.", "on_G₀W₀'s_levels": "The same sum, on ωB97X-D3(BJ)'s orbitals in that basis, with their binding energies from PySCF's G₀W₀ (density-fitted, by analytic continuation), and with no level moved. Each estimates a band of the photoelectron spectrum, without spin–orbit coupling, though beyond about 20 eV a real band often breaks up into satellites. Levels that DFT puts deeper than 40 eV only keep DFT's energies, and are marked so. A level's make-up is Löwdin's, in the free atoms' orbitals.", "dipole_and_polarisability": "ωB97M-V without its VV10 term, in PySCF, with all electrons in x2c-TZVPPall and diffuse functions. The polarisability is the electronic part alone, from the dipole in small static fields."}, "checks_against_measurements": ["On 1 measured peak cross section of a transition metal's compound, BEB on Hartree–Fock's levels is off by 0.30 Å² (2.0%), but that is too few to judge. BEB on G₀W₀'s levels is off by 9.7%.", "The rates, and the cross sections away from the peak, aren't checked.", "On 23 measured first photoelectron bands of transition metals' compounds (mostly closed shells), G₀W₀ is off by a mean of 0.25 eV (2.6%) and at most 0.7 eV, which passes the limit of 5% that was set beforehand. Their deeper levels aren't checked.", "On 16 measured polarisabilities (of hydrides, halides, three metallocenes and OsO4), ωB97M-V is off by a mean of 0.31 Å³ (3.6%), which passes the limit of 6% that was set beforehand, as do its trends. It had no case like this one, so this counts as unchecked."], "doubts": ["Some of these results are doubtful; see the notes after them."], "vertical_ionisation_energy_eV": {"ωB97M-V": 8.45, "PBE0-D3(BJ)": 8.44, "r²SCAN-D4": 8.35, "B2GP-PLYP-D3(BJ)": 8.8}, "Hartree–Fock_orbitals_[binding_eV,kinetic_eV,electrons]": [[9.4, 51.6, 2, "moved to the ionisation energy"], [10.0, 55.6, 2], [11.3, 60.4, 2], [12.2, 58.2, 2], [14.8, 51.5, 4], [15.8, 51.1, 2], [18.5, 90.2, 10], [18.9, 88.2, 8], [20.0, 81.6, 12], [21.1, 70.1, 4], [21.8, 73.1, 12], [22.2, 73.2, 2], [25.4, 62.7, 6], [44.8, 104.7, 12], [46.3, 92.7, 6], [60.1, 59.2, 6], [87.4, 36.9, 2], [717.0, 1013.4, 18]], "BEB_cross_section_Å²": {"10 eV": 0.228, "12 eV": 0.749, "15 eV": 1.77, "20 eV": 3.82, "30 eV": 9.47, "50 eV": 15.9, "70 eV": 18.5, "100 eV": 19.7, "200 eV": 17.8, "500 eV": 11.6, "1000 eV": 7.39}, "its_peak": {"eV": 108, "Å²": 19.7}, "BEB_rate_coefficient_for_Maxwellian_electrons_m³_per_s": {"kT = 2 eV": {"value": 3.9e-16, "with_the_methods'_highest_and_lowest_ionisation_energies": [3.4e-16, 4e-16]}, "kT = 3 eV": {"value": 2.7e-15, "with_the_methods'_highest_and_lowest_ionisation_energies": [2.5e-15, 2.7e-15]}, "kT = 5 eV": {"value": 1.7e-14, "with_the_methods'_highest_and_lowest_ionisation_energies": [1.6e-14, 1.7e-14]}, "kT = 10 eV": {"value": 9.7e-14, "with_the_methods'_highest_and_lowest_ionisation_energies": [9.5e-14, 9.8e-14]}}, "on_G₀W₀'s_levels": {"G₀W₀_levels_[binding_eV,kinetic_eV,electrons,make-up]": [[8.4, 53.9, 2, "57% Ru 4d"], [8.7, 57.2, 2, "75% Ru 4d"], [9.7, 61.1, 2, "85% Ru 4d"], [10.6, 60.2, 2, "81% Ru 4d"], [12.9, 59.5, 2, "35% F 2p, 27% Ru 4d"], [13.9, 60.4, 4, "42% F 2p, 24% Ru 4d"], [15.8, 92.8, 6, "100% F 2p"], [16.1, 90.0, 8, "97% F 2p"], [16.6, 87.0, 4, "96% F 2p"], [17.3, 81.9, 8, "98% F 2p"], [17.7, 81.3, 4, "98% F 2p"], [18.4, 65.5, 4, "76% F 2p"], [19.2, 68.5, 4, "77% F 2p"], [19.2, 75.5, 6, "82% F 2p"], [19.7, 72.8, 4, "80% F 2p"], [22.5, 62.6, 6, "56% F 2p, 25% P 3s"], [38.2, 105.4, 12, "88% F 2s"], [39.7, 90.1, 6, "75% F 2s"], [53.0, 59.7, 4, "98% Ru 4p", "DFT's"], [53.7, 59.6, 2, "98% Ru 4p", "DFT's"], [76.6, 37.2, 2, "95% Ru 4s", "DFT's"], [675.1, 1012.8, 18, "100% F 1s", "DFT's"]], "BEB_cross_section_Å²": {"10 eV": 0.418, "12 eV": 1.25, "15 eV": 2.63, "20 eV": 5.96, "30 eV": 13.1, "50 eV": 20.2, "70 eV": 23.0, "100 eV": 24.0, "200 eV": 21.3, "500 eV": 13.7, "1000 eV": 8.63}, "its_peak": {"eV": 100, "Å²": 24.0}, "BEB_rate_coefficient_for_Maxwellian_electrons_m³_per_s": {"kT = 2 eV": 6.1e-16, "kT = 3 eV": 4.1e-15, "kT = 5 eV": 2.5e-14, "kT = 10 eV": 1.3e-13}, "agreement": "Its first level, at 8.40 eV, is 1% below ωB97M-V's vertical ionisation energy without its spin–orbit shift. Its peak is 22% above that on Hartree–Fock's levels, and its rate at kT = 3 eV is 54% above theirs."}, "in_ωB97M-V": {"dipole_moment_D": 2.37, "mean_polarisability_Å³": 16.3}, "atoms_in_ωB97X-D3(BJ)_Å": "Ru 0.000 0.000 0.000; F 2.487 0.656 1.814; P 1.109 1.192 1.314; F 0.486 1.534 2.705; F 1.563 2.626 0.920; F -1.371 2.892 0.180; P -1.689 1.358 0.200; F -2.778 1.435 1.334; F -2.672 1.305 -1.024; F 1.256 -0.399 -2.854; P 1.676 -0.027 -1.386; F 2.374 1.343 -1.684; F 3.001 -0.873 -1.325", "notes_on_the_results": {"doubts": ["The triplet of Ru(PF3)3 lies too close to its singlet to be sure of its spin."]}, "run_times": ["ωB97X-D3(BJ) relaxations of a neutral species, with its vibrations, and its single points in four functionals and with spin–orbit coupling, and its ions at that structure, its Hartree–Fock orbitals and its dipole in small fields, in PySCF (13 atoms): 1,800 s on 16 vCPUs (AMD EPYC).", "ωB97X-D3(BJ) single points of a neutral and its cation, with the neutral's Hartree–Fock orbitals and G0W0 levels, in PySCF (13 atoms): 601 s on 16 vCPUs (AMD EPYC)."]}